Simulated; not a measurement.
{"formula": "SrCuAs2O7", "space_group": "P2_1/c", "property": "vacancy", "of": {"defect": "O vacancy", "site": ["O", "4e", 0.0977, 0.1619, 0.8909], "charge": 0}, "method": {"name": "r²SCAN supercell, relaxed in a fixed cell", "program": "dft", "known_error": "In 25 pure metals the vacancy's energy was 0.3 eV from the measured one on average and up to 1.1 eV off, and O's in twelve oxides 0.8 eV and up to 1.9; no alloy or metallic compound was checked, and of magnetic compounds only two oxides, whose O vacancies were 0.3 and 0.9 eV too high."}, "notes": ["It is in an antiferromagnetic supercell of 88 atoms that repeats every 10.0 Å.", "In the compound the chemical potential of O is at most its element's, and wherever it is lower, the vacancy costs less by as much.", "Only the neutral defect was calculated, though in a crystal with a gap a charged one may cost less.", "An element's sites are numbered in the order in which the structure lists them.", "The remaining notes are on the crystal's structure and ground state.", "r²SCAN can choose the wrong magnetic order, or give one to a crystal that really has none."], "caution": "The crystal's structure or ground state is in some doubt; see the notes after the results.", "values": {"formation_energy_with_its_atom_put_in_its_element_eV": 1.96, "the_same_with_no_atom_moved_eV": 2.64, "element_as": "O₂ molecules", "change_of_net_moment_muB": 0.0}, "structure": {"cell": {"a": 5.603, "b": 8.278, "c": 13.851, "beta": 111.9}, "sites": [["Sr", "4e", 0.0055, 0.1608, 0.216], ["Cu", "4e", 0.3228, 0.6392, 0.6188], ["As", "4e", 0.3311, 0.1864, 0.0059], ["As", "4e", 0.4045, 0.0296, 0.6571], ["O", "4e", 0.0977, 0.1619, 0.8909], ["O", "4e", 0.1589, 0.0512, 0.6951], ["O", "4e", 0.2778, 0.0955, 0.1056], ["O", "4e", 0.3144, 0.1057, 0.5311], ["O", "4e", 0.3274, 0.627, 0.7655], ["O", "4e", 0.3604, 0.6508, 0.4819], ["O", "4e", 0.4961, 0.1599, 0.3472]], "relaxed_in": "r²SCAN", "starting_structure": "a calculated one from the Materials Project"}, "ground_state": {"method": "r²SCAN", "program": "dft", "energy_above_hull_meV_per_atom": 0, "magnetic_order": "antiferromagnetic"}, "notes_on_the_results": {"notes": ["Of the sites that DFT relaxed, the cheapest is O1.", "Relaxing moves the nearest atom, As, by 0.19 Å inwards.", "The crystal's gap in r²SCAN is 1.80 eV, and the vacancy leaves no level deep in it, and no free electrons or holes. Its filled levels lie up to about 0.1 eV above the valence band, so any electrons that it frees lie there or lower.", "A learned potential (PET-OMat) gave DFT its first guesses, and found no other low minimum by pushing the atoms around this vacancy. Also relaxed: O7, 0.27 eV higher (its largest move is O's 0.44 Å and its shortest new contact is As–Cu at 2.67 Å); O2, 0.39 eV higher (its largest move is As's 0.26 Å); O5, 0.55 eV higher (its largest move is As's 0.37 Å and its highest filled level lies about 0.5 eV above the valence band); O4, 0.67 eV higher; O6, 0.70 eV higher; O3, 0.84 eV higher.", "The remaining notes are on the crystal's structure and ground state.", "Without a U, the gap in r²SCAN of a compound with moments on an open d shell can be several times too narrow."]}, "run_times": {"this_property": ["The learned potential PET-OMat, relaxations of a supercell with a vacancy (87 atoms, 7 defect positions): 3.3 min on 16 vCPUs (AMD EPYC).", "r²SCAN relaxation in a fixed cell, 12 runs (8 k-points, spin-polarised): from 86 s (88 atoms, 6 steps) to 2.4 min (87 atoms, 11 steps) on 16 vCPUs (AMD EPYC), summing to 22 min.", "r²SCAN single point, 10 runs (spin-polarised): from 24 s (44 atoms, 16 k-points) to 1.7 min (87 atoms, 18 k-points) on 16 vCPUs (AMD EPYC), summing to 8.6 min.", "Together these used 9.1 vCPU-hours.", "Its runs, timed or not, include those on the perfect crystal, but not any shared ones behind its element's energy."]}}